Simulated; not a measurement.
{"formula": "C16H15NO3", "space_group": "P-1", "property": "band gap", "method": {"name": "HSE06, without phonons or spin–orbit coupling, but for the values that name the coupling", "program": "dft", "known_error": ""}, "notes": ["Coordinates of k are in the reciprocal axes of the conventional cell."], "caution": "The crystal's structure or ground state is in some doubt; see the notes after the results.", "structure": {"cell": {"a": 8.843, "b": 8.097, "c": 10.167, "alpha": 81.59, "beta": 71.39, "gamma": 69.97}, "sites": [["C", "2i", 0.005, 0.3487, 0.2607], ["C", "2i", 0.0651, 0.1732, 0.2248], ["C", "2i", 0.1157, 0.4338, 0.2636], ["C", "2i", 0.1307, 0.1215, 0.5709], ["C", "2i", 0.179, 0.7675, 0.0184], ["C", "2i", 0.2365, 0.0829, 0.1931], ["C", "2i", 0.2889, 0.3446, 0.2293], ["C", "2i", 0.2759, 0.2013, 0.6989], ["C", "2i", 0.2797, 0.2419, 0.8265], ["C", "2i", 0.348, 0.1678, 0.1946], ["C", "2i", 0.4076, 0.6723, 0.8218], ["C", "2i", 0.3983, 0.3142, 0.8325], ["C", "2i", 0.4079, 0.4317, 0.2332], ["C", "2i", 0.4005, 0.2223, 0.5782], ["C", "2i", 0.4781, 0.7094, 0.4146], ["C", "2i", 0.4814, 0.6561, 0.2891], ["H", "2i", -0.0231, 0.1092, 0.2219], ["H", "2i", 0.0097, 0.1003, 0.5934], ["H", "2i", 0.07, 0.5695, 0.2925], ["H", "2i", 0.105, 0.6994, -0.0063], ["H", "2i", 0.1288, 0.5818, 0.7136], ["H", "2i", 0.1484, 0.9025, 0.9757], ["H", "2i", 0.131, 0.2394, 0.5032], ["H", "2i", 0.1583, 0.7633, 0.1297], ["H", "2i", 0.1869, 0.2193, 0.9209], ["H", "2i", 0.2317, 0.0078, 0.5202], ["H", "2i", 0.2849, -0.0543, 0.1673], ["H", "2i", 0.3834, 0.6913, 0.5089], ["H", "2i", 0.4, 0.3451, 0.932], ["H", "2i", 0.4047, 0.1862, 0.4784], ["H", "2i", 0.4812, 0.0945, 0.1698], ["O", "2i", 0.1468, 0.1448, 0.7018], ["O", "2i", 0.3198, 0.7458, 0.7472], ["O", "2i", 0.3557, 0.6759, 0.9601], ["N", "2i", 0.3607, 0.5793, 0.2899]], "relaxed_in": "r²SCAN+rVV10", "starting_structure": "a measured one from the Crystallography Open Database"}, "values": {"band_gap_eV": 3.29, "gap_type": "direct", "valence_top_at": "zone-boundary point k = (0, 0.5, 0.5)", "conduction_bottom_at": "zone-boundary point k = (0, 0.5, 0.5)", "least_direct_gap_eV": 3.29, "band_gap_with_spin_orbit_eV": 3.29}, "ground_state": {"method": "r²SCAN+rVV10", "program": "dft", "energy_above_hull_meV_per_atom": 226, "band_gap_eV": 2.48, "magnetic_order": "none"}, "notes_on_the_results": {"notes": ["The valence bands are as high at the zone-boundary point k = (0, 0.5, 0), to within 0.01 eV.", "Spin–orbit coupling doesn't change the gap in r²SCAN on this structure, and so is taken not to change HSE06's.", "The remaining notes are on the crystal's structure and ground state.", "The crystal's relaxation moved far from the starting structure.", "Its volume ends 11% smaller and its cell's b ends 11% shorter than in the measured structure from which it began. The calculation leaves out thermal and zero-point expansion."]}, "run_times": {"this_property": ["HSE06 single point with band energies (70 atoms, 18 k-points, bands at 6 k-points): 55 s on 32 vCPUs (Intel Xeon).", "r²SCAN single point, 2 runs (70 atoms): 15 s (18 k-points) and 22 s (75 k-points) on 16 vCPUs (Intel Xeon).", "r²SCAN single point with band energies, 2 runs (70 atoms, 18 k-points): 17 s (bands at 38 k-points) and 28 s (bands at 97 k-points) on 16 vCPUs.", "r²SCAN+SOC single point with band energies (70 atoms, 18 k-points, with a search for the band edges over many further k-points): 32 s on 16 vCPUs (Intel Xeon).", "Together these used 60 vCPU-minutes.", "Of these, the runs added for a study of the band edges with spin–orbit coupling (methods run: r²SCAN, r²SCAN+SOC) used 30 vCPU-minutes.", "A calculation may also rest on runs that weren't added for it."]}}